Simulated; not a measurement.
{"formula": "RbKCaCl4", "space_group": "I4mm", "property": "relaxed structure and formation energy", "method": {"name": "r²SCAN+rVV10", "program": "dft"}, "notes": ["A learned potential took the relaxation's first steps, and DFT finished it. No distortion of lower symmetry was looked for, except any that an order of spins or orbitals brings, so the crystal may be unstable against one.", "The hull is built from a list of measured and predicted phases of these elements, in the same method. Most of those were relaxed by a learned potential and then loosely by DFT, which in a few left the potential's cell as it was.", "A label such as Cl1 counts that element's sites, in the structure's order.", "The formation energy is relative to bcc Rb, bcc K, fcc Ca and Cl₂ molecules.", "Our list of phases has no other structure of this formula, so none was compared.", "The gap of a halide in r²SCAN+rVV10 is typically 25 to 35% too narrow, by our tests."], "values": {"formation_energy_eV_per_atom": -2.496, "energy_above_hull_meV_per_atom": 48, "cohesive_energy_eV_per_atom": 3.81, "band_gap_eV": 5.48, "gap_is_direct": false, "least_direct_gap_eV": 5.6, "density_g_per_cm3": 2.28, "volume_Å3_per_atom": 31.93, "magnetic_order": "none", "dimensions_of_bonding": 3, "is_polar": true, "nearest_neighbours_Å": {"Ca–Cl": 2.64, "K–Cl": 3.07, "Rb–Cl": 3.12}, "neighbours": {"Rb": "9 Cl (1 at 3.12, 4 at 3.50 and 4 at 3.75 Å)", "K": "9 Cl (1 at 3.07, 4 at 3.45 and 4 at 3.75 Å)", "Ca": "6 Cl (4 at 2.64, 1 at 2.68 and 1 at 2.70 Å) [CaCl₆ octahedron]", "Cl1": "1 Ca at 2.70 Å, 1 K at 3.07 Å and 4 Rb at 3.75 Å", "Cl2": "1 Ca at 2.68 Å, 1 Rb at 3.12 Å and 4 K at 3.75 Å", "Cl3": "2 Ca at 2.64 Å (178° apart), 2 K at 3.45 Å and 2 Rb at 3.50 Å"}, "lowest_mixture_of_other_formulas": [{"formula": "RbCaCl3", "space_group": "Pnma", "share_of_atoms": 0.714, "formation_energy_eV_per_atom": -2.646, "structure_is_from": "Alexandria"}, {"formula": "KCl", "space_group": "Fm-3m", "share_of_atoms": 0.286, "formation_energy_eV_per_atom": -2.288, "structure_is_from": "the Materials Project"}], "energy_above_that_mixture_meV_per_atom": 48}, "structure": {"cell": {"a": 5.27, "c": 16.097}, "sites": [["Rb", "2a", 0, 0, 0], ["K", "2a", 0, 0, 0.2809], ["Ca", "2a", 0, 0, 0.6395], ["Cl", "2a", 0, 0, 0.4716], ["Cl", "2a", 0, 0, 0.806], ["Cl", "4b", 0, 0.5, 0.1427]], "relaxed_in": "r²SCAN+rVV10", "before_relaxation": {"source": "a calculated one from the Alexandria database", "space_group": "I4mm", "cell": {"a": 5.381, "c": 16.377}, "sites": [["Rb", "2a", 0, 0, 0], ["K", "2a", 0, 0, 0.2849], ["Ca", "2a", 0, 0, 0.6417], ["Cl", "2a", 0, 0, 0.475], ["Cl", "2a", 0, 0, 0.8066], ["Cl", "4b", 0, 0.5, 0.1442]]}}, "notes_on_the_results": {"notes": ["Through its 6 Cl, Ca shares corners with 4 Ca (Ca–Cl–Ca 178°). That count leaves out Rb and K.", "No moments survive from a start with parallel spins.", "The band gap is indirect, from the zone-boundary point k = (0.5, 0.5, 0) to Γ. The least direct gap lies at Γ. Here k is in the reciprocal axes of the conventional cell."], "on_the_method": {"known_error": "On compounds with a large volume per atom in our tests, it missed measured formation enthalpies by 0.06 eV per atom and volumes by 1.7% on average. Its competing phases and elements may have used any of our builds. Put on one zero, their energies agreed within 0.13 meV per atom in nine of ten, but about one magnetic run in fifty ended in another state."}}, "run_times": {"relaxation_and_ground_state": ["The learned potential PET-MAD, first guess at the structure, which DFT may not use (7 atoms): 13 s on 4 vCPUs (AMD EPYC).", "r²SCAN+rVV10 single point, 2 runs (7 atoms): 10 s (200 k-points) and 11 s (36 k-points, spin-polarised) on 4 vCPUs (Intel Xeon).", "r²SCAN+rVV10 relaxation (7 atoms, 36 k-points, 5 steps): 15 s on 4 vCPUs (Intel Xeon).", "r²SCAN+rVV10 single point with band energies, 2 runs (7 atoms, 36 k-points): 10 s (bands at 14 k-points) and 28 s (bands at 50 k-points) on 4 vCPUs (Intel Xeon).", "Together these used 5.8 vCPU-minutes."]}}